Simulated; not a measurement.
{"formula": "CaCoIrAs2", "space_group": "I-4m2", "property": "orbital make-up of the electronic states", "method": {"name": "r²SCAN, with Löwdin's projections of the states", "program": "our DFT code", "known_error": "In our tests on 61 crystals, our DFT code and VASP agreed within 0.05 eV on a centre and 1 point on a share nine times in ten, but another choice of orbitals often changes a share by 10 to 60% of itself, and typically moves a centre by 0.1 eV, or by 0.3 for an early metal's d and 0.7 for a metal's p."}, "notes": ["Our DFT code projects the states on free atoms' orbitals, made orthogonal by Löwdin's method, and our own script averages over energy, so counts and shares are approximate.", "A shell's centre is the mean energy of the middle 80% of its filled states, over all its element's atoms, and its marks are the means around their 10% and 90% points. Its count includes its share of the bonds, so a formally empty shell has one too.", "Energies are from the Fermi level, and states are counted down to −12 eV, or −17 for As 4s and As 4p. A shell may have gaps between its marks, so its centre is a mean and needn't be a level. Weight in a distant band can pull a mark far out, and the centre too.", "Densities of states are of both spins, and are converged to about 5%, except beside narrow peaks and in dips. Those at the Fermi level are averaged over about 0.1 eV, so beside a steep edge they take in its tail.", "The rest of the states lies in shells that aren't named, such as most elements' outer s, or in no orbital, as between the atoms. Most metals' empty p shells aren't projected on, so their neighbours' counts and shares take in part of that weight.", "The empty d shell of Ca is projected on for the shares, and not for the counts.", "The d shell of Ca is wide enough to take in part of the neighbours' states, so its weight at the Fermi level can be too high.", "These states are calculated without spin–orbit coupling, which would split Ir 5d.", "The remaining notes are on the crystal's structure and ground state.", "r²SCAN puts the magnetic metals Cr, Fe and Co too low in energy beside many of their compounds, so one that has been made can seem unstable, most of all where that element is among its competing phases."], "caution": "The crystal's structure or ground state is in some doubt; see the notes after the results.", "values": {"filled_shells": {"Co 3d": {"electrons_per_atom": 7.9, "centre_eV": -2.23, "lower_mark_eV": -4.2, "upper_mark_eV": -0.8}, "Ir 5d": {"electrons_per_atom": 8.1, "centre_eV": -3.49, "lower_mark_eV": -5.9, "upper_mark_eV": -1.2}, "As 4s": {"electrons_per_atom": 1.7, "centre_eV": -12.39, "lower_mark_eV": -13.6, "upper_mark_eV": -6.2}, "As 4p": {"electrons_per_atom": 3.8, "centre_eV": -4.88, "lower_mark_eV": -6.9, "upper_mark_eV": -1.6}}, "states_at_the_fermi_level_per_eV_per_atom": 0.35, "mean_states_per_eV_per_atom_in_ranges_from_the_fermi_level": {"−1.5 to 0 eV": 0.68, "−0.3 to 0 eV": 0.39, "0 to 0.3 eV": 0.4, "0 to 1.5 eV": 0.54}, "shares_at_the_fermi_level_percent": {"Co 3d": 29, "As 4p": 24, "Ir 5d": 19, "Ca 3d": 16, "As 4s": 3, "the rest": 10}, "states_at_the_fermi_level_per_eV_per_atom_of_its_element": {"Ca 3d": 0.27, "Co 3d": 0.5, "Ir 5d": 0.34, "As 4s": 0.025, "As 4p": 0.21}}, "structure": {"cell": {"a": 4.111, "c": 10.451}, "sites": [["Ca", "2a", 0, 0, 0], ["Co", "2c", 0, 0.5, 0.25], ["Ir", "2d", 0, 0.5, 0.75], ["As", "4e", 0, 0, 0.3696]], "relaxed_in": "r²SCAN", "starting_structure": "a calculated one from the Alexandria database"}, "ground_state": {"method": "r²SCAN", "program": "our DFT code", "energy_above_hull_meV_per_atom": 98, "magnetic_order": "antiferromagnetic"}, "notes_on_the_results": {"notes": ["Within 1.5 eV of the Fermi level the density of states, per eV and atom and averaged over about 0.1 eV, is highest (1.46) at −1.25 eV. It stays above half of that from −1.43 to −1.02 eV. Within 1.5 eV of the Fermi level it is lowest (0.34) at +0.05 eV.", "The remaining notes are on the crystal's structure and ground state.", "Only some starts reach its moments, and DFT often gives such a metal moments that the real one lacks, so this one's may not be real."]}, "run_times": {"this_property": ["Our DFT code, r²SCAN single point with density of states, 2 runs (10 atoms, 294 k-points, 2,028-point k-mesh for the density of states, spin-polarised): 2.4 to 2.5 min each on 16 vCPUs.", "Of these, the runs added for the analysis of the shells (methods run: r²SCAN) used 40 vCPU-minutes.", "Of these, the runs added for the analysis of the Fermi level (methods run: r²SCAN) used 38 vCPU-minutes.", "A calculation may also rest on runs that weren't added for it."]}}